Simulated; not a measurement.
{"formula": "Ca4Ir", "space_group": "I4_1/amd", "property": "surface energy and work function", "of": {"face": "(0 0 1)", "termination": "2 Ca, with Ir at 0.55 Å beneath it as cut"}, "method": {"name": "r²SCAN on a slab", "program": "dft", "known_error": "In our r²SCAN tests, work functions were 0.2 eV too low on average and up to 0.7 (37 faces of 16 crystals), and five elements' mean surface energies within 21% of measurement; compounds' are untested."}, "notes": ["The surface stress is rough: in our test on one face of a metal, it went from 0.8 to 1.9 N/m with the mesh and the thickness.", "The cut breaks 4.9 Ca–Ir (3.15 Å) and 2.4 Ca–Ca (3.28 Å) bonds per nm², for the two new faces together.", "The slab is bare and stoichiometric. A learned potential (PET-OMat) chose its cut and starting positions, from which r²SCAN relaxed it. A reconstruction may have been missed, and no other thickness was tried.", "The values leave out spin–orbit coupling."], "values": {"surface_energy_J_per_m2": 0.54, "work_function_eV": 2.77, "tensile_surface_stress_averaged_over_directions_N_per_m": 0.0, "outer_atoms_move_out_from_slab_middle_A": {"Ca": -0.08}}, "structure": {"origin_choice": 2, "cell": {"a": 9.048, "c": 8.205}, "sites": [["Ca", "16h", 0, 0.0531, 0.1914], ["Ir", "4a", 0, 0.75, 0.125]], "relaxed_in": "r²SCAN", "starting_structure": "a calculated one, made by putting other elements into a structure from the Materials Project or the Crystallography Open Database and relaxing it with the learned potential PET-OMat", "slab": {"atoms": 30, "thickness_A": 12.3, "surface_cell": {"a": 9.05, "b": 9.05, "gamma": 90.0}}}, "ground_state": {"method": "r²SCAN", "program": "dft", "energy_above_hull_meV_per_atom": 0, "magnetic_order": "none"}, "run_times": {"this_property": ["The learned potential PET-OMat, first guess at the structure, which DFT may not use (10 atoms): 8 s on 4 vCPUs (AMD EPYC).", "The learned potential PET-OMat, screening and relaxations of candidate slabs, 3 runs (at most 112 atoms): from 26 s (1 face) to 4.0 min (13 faces) on 16 vCPUs (AMD EPYC), summing to 5.6 min.", "r²SCAN relaxation in a fixed cell, 4 runs (cell with vacuum): from 47 s (20 atoms, 25 k-points, 4 steps) to 81 s (30 atoms, 16 k-points, 5 steps) on 16 vCPUs (Intel Xeon), summing to 4.1 min.", "r²SCAN single point, 7 runs: from 32 s (10 atoms, 704 k-points) to 1.7 min (30 atoms, 36 k-points, cell with vacuum) on 16 vCPUs (Intel Xeon), summing to 7.0 min.", "Together these used 4.5 vCPU-hours.", "These runs were for 4 cuts of its faces together."]}}